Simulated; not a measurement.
{"formula": "C18H24Cl2N4O2", "space_group": "P-1", "property": "orbital make-up of the electronic states", "method": {"name": "r²SCAN+rVV10, with Löwdin's projections of the states", "program": "our DFT code", "known_error": "In our tests on 61 crystals, our DFT code and VASP agreed within 0.05 eV on a centre and 1 point on a share nine times in ten, but another choice of orbitals often changes a share by 10 to 60% of itself, and typically moves a centre by 0.1 eV, or by 0.3 for an early metal's d and 0.7 for a metal's p."}, "notes": ["Our DFT code projects the states on free atoms' orbitals, made orthogonal by Löwdin's method, and our own script averages over energy, so counts and shares are approximate.", "A shell's centre is the mean energy of the middle 80% of its filled states, over all its element's atoms, and its marks are the means around their 10% and 90% points. Its count includes its share of the bonds, so a formally empty shell has one too.", "Energies are from the valence-band top, and states are counted down to −12 eV. A shell may have gaps between its marks, so its centre is a mean and needn't be a level. Weight in a distant band can pull a mark far out, and the centre too.", "The shares of the highest filled and the lowest empty state are means over any states that are degenerate with them. Those within 0.3 eV can differ, since a flatter band nearby can outweigh that state.", "The rest of the states lies in shells that aren't named, such as most elements' outer s, or in no orbital, as between the atoms.", "The remaining notes are on the crystal's structure and ground state.", "In a crystal of molecules, the gap in r²SCAN+rVV10 was typically 35 to 45% narrower than by G₀W₀ in our tests."], "caution": "Some of these results are doubtful; see the notes after them.", "values": {"filled_shells": {"C 2p": {"electrons_per_atom": 2.8, "centre_eV": -4.67, "lower_mark_eV": -9.1, "upper_mark_eV": -0.9}, "H 1s": {"electrons_per_atom": 0.6, "centre_eV": -5.62, "lower_mark_eV": -9.8, "upper_mark_eV": -2.7}, "O 2p": {"electrons_per_atom": 5.0, "centre_eV": -3.72, "lower_mark_eV": -7.2, "upper_mark_eV": -1.3}, "N 2p": {"electrons_per_atom": 3.7, "centre_eV": -6.29, "lower_mark_eV": -10.9, "upper_mark_eV": -1.8}, "Cl 3p": {"electrons_per_atom": 5.7, "centre_eV": -0.78, "lower_mark_eV": -1.3, "upper_mark_eV": -0.6}}, "shares_within_0.3_eV_of_the_valence_band_top_percent": {"C 2p": 80, "N 2p": 13, "Cl 3p": 5, "H 1s": 1, "the rest": 1}, "shares_within_0.3_eV_of_the_conduction_band_bottom_percent": {"C 2p": 79, "N 2p": 12, "H 1s": 5, "the rest": 4}, "shares_of_the_highest_filled_state_percent": {"C 2p": 86, "N 2p": 6, "Cl 3p": 5, "H 1s": 3, "the rest": 1}, "shares_of_the_lowest_empty_state_percent": {"C 2p": 80, "N 2p": 10, "H 1s": 5, "the rest": 5}}, "structure": {"cell": {"a": 6.79, "b": 8.574, "c": 8.668, "alpha": 70.84, "beta": 80.13, "gamma": 70.46}, "sites": [["C", "2i", 0.0203, 0.4542, 0.0898], ["C", "2i", 0.1403, 0.263, 0.1167], ["C", "2i", 0.152, 0.1097, 0.7215], ["C", "2i", 0.1755, 0.1064, 0.5599], ["C", "2i", 0.1751, 0.1669, 0.2909], ["C", "2i", 0.2383, 0.9544, 0.837], ["C", "2i", 0.2814, 0.9543, 0.5163], ["C", "2i", 0.3426, 0.8015, 0.7934], ["C", "2i", 0.3666, 0.7985, 0.6323], ["H", "2i", 0.0099, 0.3567, 0.4125], ["H", "2i", 0.0548, 0.2009, 0.0711], ["H", "2i", 0.0701, 0.2278, 0.7539], ["H", "2i", 0.1106, 0.516, 0.1313], ["H", "2i", 0.1296, 0.532, 0.8373], ["H", "2i", 0.2264, 0.9481, 0.9651], ["H", "2i", 0.271, 0.5443, 0.4423], ["H", "2i", 0.2929, 0.2477, 0.0466], ["H", "2i", 0.3198, 0.4339, 0.6213], ["H", "2i", 0.3364, 0.9102, 0.2817], ["H", "2i", 0.4056, 0.6831, 0.8888], ["H", "2i", 0.4483, 0.6807, 0.5993], ["O", "2i", 0.2076, 0.4854, 0.5458], ["N", "2i", 0.1123, 0.2342, 0.4162], ["N", "2i", 0.2781, 0.9984, 0.3482], ["Cl", "2i", 0.4253, 0.6732, 0.2214]], "relaxed_in": "r²SCAN+rVV10", "starting_structure": "a measured one from the Crystallography Open Database"}, "ground_state": {"method": "r²SCAN+rVV10", "program": "our DFT code", "energy_above_hull_meV_per_atom": 121, "magnetic_order": "none"}, "notes_on_the_results": {"notes": ["What a shell has below the lowest energy that is counted, as in the 2s bands of N, O and F, is left out, so its count can be short. That limit may run through a band here, so the marks and centres of N 2p may depend on it."]}, "run_times": {"this_property": ["Our DFT code, r²SCAN+rVV10 single point with density of states (50 atoms, 48 k-points, 441-point k-mesh for the density of states): 86 s on 16 vCPUs (AMD EPYC)."]}}